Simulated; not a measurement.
{"material": "amorphous Ti₀.₈Zr₀.₂O₂ on GaAs", "family": "amorphous insulators on silicon, germanium and other cubic channels", "design": {"channel": "GaAs", "host": "Ti", "guest": "Zr", "share": 0.2, "nitrogen": 0}, "what": "band alignment of amorphous Ti₀.₈Zr₀.₂O₂ and GaAs(001), as the mean of 10 stacks", "method": "A stack is periodic, with two abrupt interfaces on GaAs(001), and has no native oxide, interlayer or hydrogen. No fixed charge is added. Both of the channel's faces end in Ga. The insulator has just enough extra anions to take the electrons of the faces' cut bonds. The insulator was melted and quenched between the faces by the learned potential PET-MAD, with every mass set to 25 u, under restraints that keep the channel whole, its back bonds free of anions, the anions apart and the film unpolarised. Then r²SCAN relaxed it for up to about eight steps at one k-point, with the channel's inner planes held, and lined up the two sides by the potentials at their atoms. The insulator's edges are medians over 6 cells of the glass alone, which PET-MAD quenched and r²SCAN relaxed. They are from PBE0 with 1/ε∞ of exact exchange, in one snapshot of PET-MAD's zero-point and 300 K vibrations. The channel's edges are HSE06's at r²SCAN's lattice, with the valence edge raised as spin–orbit coupling raises r²SCAN's. The code is our DFT code, but for the channel's lattice and spin–orbit shift and the glass's ε∞, which are VASP's. VASP is version 6.6.1, in our patched build r9 for the channel, and our patched build r10 for the permittivity. Stacks and cells of the glass are tested by their structures, with limits of our own, and those that fail are left out of the means. A stack fails if no chain of bonds leads through its insulator, if it holds a molecule of N₂, or if it partly crystallised. A cell of the glass fails for either of the last two reasons, and also counts as partly crystallised if neighbouring cations' bond-order vectors q₆ overlap by over 0.5 on average. One with a bond between two anions is also run in r²SCAN on 2×2×2 k-points, and fails unless it has a gap of at least 0.5 eV there. Any that fail several tests are counted under only one. The method's own check against measurements was made without these tests. In 4 of the 6 cells of the glass that count, the conduction edge passes over a different number of empty levels in the snapshot than at rest, so its shift with the vibrations is partly a change of level. PET-MAD gives forces in two ways, as the gradient of its energy and by a quicker direct prediction, which needn't agree with it. The glass alone was quenched with the gradient. The stacks, and the glasses in the method's own check against measurements, were quenched with the direct forces. On average, the middles of the stacks' films are 92% as dense as the glass. The optical permittivity is from r²SCAN in VASP.", "check_against_measurements": {"summary": "This method failed its check, against internal photoemission from one group on 12 channels and photoemission from seven groups on silicon. Between channels, a change in the insulator's conduction edge over the channel's valence edge was 0.68 eV off (root mean square), where 0.5 was allowed and predicting no change gives 0.70. A change of insulator was 0.69 eV off for electrons, against 0.64, and 0.87 for holes, against 0.92. Without silica, both were about twice as far off as predicting no change. Against internal photoemission, the conduction edges of insulators other than silica lay 0.5 eV too low on silicon, on average, and 0.5 eV too high on germanium. Barriers for holes were 0.7 eV too high on average, and Al₂O₃'s and HfO₂'s on silicon 0.9 to 2.3 eV too high. Nine of the alloy channels weren't compared, SiGe among them. The channel's gap, which the barrier for electrons subtracts, is unchecked, as are the density, the permittivity and the bonds.", "properties": {}}, "caveats": ["The potential feels no long-range field, and it sets where the ions near the interface end up, and so the interface's dipole. Melting eight pairs again in r²SCAN moved their mean barriers by up to 0.7 eV, and the standard errors leave that out.", "A stack has a gap if r²SCAN gives it over 0.3 eV at its one k-point. The others are averaged in, and the mean is unsound if they are the majority.", "By our own rule, a cell is partly crystallised if its cations' strongest Bragg peak is over half a perfect crystal's. Glassy ones have 0.15 to 0.4 of it, and some lie between.", "The hybrid's gaps of these glasses can miss those of real films by about 2 eV either way. Silica's is 9.9 eV against a measured 8.9 (Afanas'ev and Stesmans, 2000)."], "percent_of_stacks_with_a_gap": 100.0, "channel_gap_ev": 1.231, "values": {"electron_barrier_ev": 0.754, "hole_barrier_ev": 2.886, "insulator_gap_ev": 4.872, "density_g_cm3": 3.674, "optical_permittivity": 4.59}, "standard_errors_of_sampling": {"electron_barrier_ev": 0.076, "hole_barrier_ev": 0.095, "insulator_gap_ev": 0.068, "density_g_cm3": 0.06, "optical_permittivity": 0.087}, "standard_deviation_between_stacks_ev": 0.234, "with_the_glass_edges_from": {"r2scan": {"electron_barrier_ev": 0.052, "hole_barrier_ev": 2.13}, "hse06": {"electron_barrier_ev": 0.584, "hole_barrier_ev": 2.79}, "dielectric_dependent_pbe0_at_rest": {"electron_barrier_ev": 0.841, "hole_barrier_ev": 3.029}}, "tests_of_the_structures": {"stacks": {"calculated": 10, "passed": 10}, "cells_of_the_glass": {"calculated": 6, "passed": 6}}, "definitions": "The barrier for holes is the channel's valence edge less the insulator's, and that for electrons is the insulator's conduction edge less the channel's. By our own rule, the glass's valence edge passes over one filled level for every 20 anions, which in oxides usually puts it 0.2 to 0.7 eV under the highest, and with nitrogen can put it further. Its conduction edge passes over up to as many empty levels that are spread over fewer than ten atoms.", "run_times": ["r²SCAN and HSE06 on the channel's crystal in our DFT code (8 atoms): 46 s on 16 vCPUs (Intel Xeon).", "melt and quench of the insulator on the channel with PET-MAD, 10 runs (235 atoms): 598 to 2,184 s each on 16 vCPUs (AMD EPYC, Intel Xeon).", "r²SCAN relaxation of the stack in our DFT code, 10 runs (235 atoms): 234 to 492 s each on 16 vCPUs (AMD EPYC, Intel Xeon).", "melt, quench and vibrations of the glass with PET-MAD, on its energy's gradient, 6 runs (105 atoms): 2,030 to 4,147 s each on 4 vCPUs (AMD EPYC, Intel Xeon).", "r²SCAN relaxation of the glass in our DFT code, 6 runs (105 atoms): 152 to 513 s each on 16 vCPUs (AMD EPYC, Intel Xeon).", "levels of the glass in our DFT code, once with HSE06 and twice with dielectric-dependent PBE0, 6 runs (105 atoms): 256 to 334 s each on 16 vCPUs (AMD EPYC)."]}